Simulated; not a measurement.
{"formula": "CaAu2ZnGa2", "space_group": "P-3m1", "property": "electric field gradients and quadrupole couplings", "method": {"name": "r²SCAN", "program": "dft", "known_error": "These runs use's own PAW data, which differ from the ground state's."}, "notes": ["The gradients are for atoms at rest. Vzz is the tensor's principal value of largest size. A coupling is the size of eQVzz/h, for the isotope's tabulated quadrupole moment Q (Stone, IAEA, INDC(NDS)-0833, 2021).", "Spin–orbit coupling is left out, which can move the gradients at and beside Au. In our tests it moved some heavy elements' by next to nothing, and Bi's in Bi₂Se₃ by over half."], "caution": "Some of these results are doubtful; see the notes after them.", "structure": {"cell": {"a": 4.379, "c": 7.021}, "sites": [["Ca", "1a", 0, 0, 0], ["Au", "2d", "1/3", "2/3", 0.3089], ["Zn", "1b", 0, 0, 0.5], ["Ga", "2d", "1/3", "2/3", 0.7155]], "relaxed_in": "r²SCAN", "starting_structure": "a calculated one from the Alexandria database"}, "values": {"sites": {"Ca": {"Vzz_1e21_V_per_m2": -0.62, "asymmetry": 0.0, "isotope": "43Ca", "quadrupole_coupling_size_MHz": 0.609, "highest_NQR_line_MHz": 0.131}, "Au": {"Vzz_1e21_V_per_m2": 13.7, "asymmetry": 0.0, "Vzz_axis": "along c", "isotope": "197Au", "quadrupole_coupling_size_MHz": 181, "highest_NQR_line_MHz": 90.6}, "Zn": {"Vzz_1e21_V_per_m2": 1.9, "asymmetry": 0.0, "isotope": "67Zn", "quadrupole_coupling_size_MHz": 5.59, "highest_NQR_line_MHz": 1.68}, "Ga": {"Vzz_1e21_V_per_m2": 8.13, "asymmetry": 0.0, "isotope": "69Ga", "quadrupole_coupling_size_MHz": 33.6, "highest_NQR_line_MHz": 16.8}}}, "ground_state": {"method": "r²SCAN", "program": "dft", "energy_above_hull_meV_per_atom": 47, "magnetic_order": "none"}, "notes_on_the_results": {"notes": ["By Löwdin's projections in the DFT code, Au's d orbitals hold 9.61 electrons, and dxy + dx²−y² − (dxz + dyz)/2 − dz² is −0.05, with z along the axis of Vzz. These counts move charge from anions to cations, so they compare only between sites with like neighbours, and to about 0.03 electron. A positive imbalance makes Vzz more positive, but uneven p orbitals, which aren't counted, often outweigh it.", "The gradient at Au is less sure than the known error says. Those of linear gold(I) were 11 to 38% too small, and those of square-planar gold(III) up to 1.9 mm/s off, most of all where the measured one is near zero.", "At Ca, Zn and Ga, a coarser mesh of k-points may change the gradient by up to a quarter, or by 0.04 × 10²¹ V/m² where it is small."]}, "run_times": {"this_property": ["r²SCAN single point with electric field gradients (6 atoms, 3,600 k-points): 78 s on 4 vCPUs (Intel Xeon).", "r²SCAN single point with electric field gradients on a coarser k-mesh as a check (6 atoms, 1,944 k-points): 31 s on 4 vCPUs (Intel Xeon).", "r²SCAN single point (6 atoms, 847 k-points): 23 s on 4 vCPUs (Intel Xeon).", "Together these used 8.8 vCPU-minutes."]}}